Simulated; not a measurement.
{"formula": "KAgNpBr6", "space_group": "P-31c", "property": "refractive index and optical absorption", "method": {"name": "r²SCAN+rVV10 by independent particles, moved to HSE06's gap, without excitons, local fields, phonons or spin–orbit coupling", "program": "dft", "known_error": "We have no test on magnets, and in our tests on 54 other crystals with direct gaps over 1.2 eV, it missed the refractive index measured below the gap by 3% on average."}, "notes": ["Spin–orbit coupling, which is left out, splits a partly filled f shell, and may change the gap and this spectrum markedly.", "The onsets share the error of HSE06's gap. We have no test on such magnets, and in our tests on four magnetic dioxides of actinides HSE06 missed the measured gap by 0.3 eV on average.", "The remaining notes are on the crystal's structure and ground state.", "A partly filled 5f shell has several states in r²SCAN, and a calculation can end in one that is up to 0.1 eV per atom above the lowest, with another gap and another ranking of the magnetic orders.", "The ground state's moments on neptunium are the spins alone, without the orbital moments that spin–orbit coupling brings. The real moments on neptunium, and their order, may be quite different, or they may vanish.", "r²SCAN puts the filled 5f levels of neptunium too high and the empty ones too low, so the real gap may be much wider than r²SCAN's, as it was by 1.5 to 2 eV in our tests of three dioxides.", "r²SCAN+rVV10 can choose the wrong magnetic order, or give one to a crystal that really has none."], "caution": "Some of these results are doubtful; see the notes after them.", "values": {"refractive_index_at_long_wavelengths": 1.87, "electronic_permittivity": 3.49, "refractive_index_at_589_nm": 1.96, "refractive_index_at_589_nm_by_polarisation": {"across c": 1.98, "along c": 1.92}, "birefringence_at_long_wavelengths": 0.031, "birefringence_at_589_nm": 0.059, "abbe_number": null, "onset_of_direct_absorption_at_1_per_μm_eV": 2.44, "onset_above_band_gap_eV": 0.07, "onset_of_direct_absorption_at_10_per_μm_eV": 2.55, "direct_absorption_at_589_nm_per_μm": 0, "efficiency_of_an_ideal_solar_cell_0.5_μm_thick_by_direct_absorption_percent": 10.5}, "structure": {"cell": {"a": 7.177, "c": 13.969}, "sites": [["K", "2b", 0, 0, 0], ["Ag", "2c", "1/3", "2/3", 0.25], ["Np", "2d", "2/3", "1/3", 0.25], ["Br", "12i", 0.0096, 0.3676, 0.6331]], "relaxed_in": "r²SCAN+rVV10", "starting_structure": "a calculated one from the Alexandria database"}, "ground_state": {"method": "r²SCAN+rVV10", "program": "dft", "energy_above_hull_meV_per_atom": 26, "magnetic_order": "ferromagnetic", "kind_of_order_is_decided_in_this_method": false}, "notes_on_the_results": {"notes": ["Every transition is moved up by 1.19 eV, which makes the least direct gap 2.37 eV, as in HSE06. That is also its band gap.", "The transition across r²SCAN+rVV10's least direct gap, at Γ, is weak: its Kane energy 2|p|²/m is 0.01 eV, as a mean over polarisations (0.02 across c and 0.00 along c). That is summed over the 4 transitions within about 0.03 eV of the lowest. The first transition at that point whose mean Kane energy is 1 eV or more lies 2.60 eV higher.", "The polarisations' onsets lie close together: their spread, from where one reaches 1 per μm to where all do, is 0.06 eV.", "Up to 9 eV, the mean ε₂, smoothed by 0.1 eV, has 5 peaks, of which the lowest in energy and the most prominent are 0.95 at 2.6 eV, 0.95 at 3.7 eV, 2.8 at 6.0 eV and 3.3 at 7.7 eV.", "The mean index rises by 0.2200 from 656 to 486 nm, for an Abbe number of 4.4, which doesn't count, since the crystal absorbs at or near those wavelengths.", "Sunlight (AM1.5G) offers 7.9 mA/cm² above the band gap of 2.37 eV, of which a film 500 nm thick on a mirror, with no reflection at its front, absorbs 5.5. With only the radiative loss of a perfect absorber with that gap, a film's efficiency would be 10.5%. That is as uncertain as the absorption near the edge.", "The shift exceeds the gap that it corrects, so the strength of the absorption near the edge is uncertain. Where that absorption is strong, the index is uncertain too, even at long wavelengths. In a magnet one shift for all transitions is crude, and those within an ion's own shell, which colour many such crystals, are missing. With Np, spin–orbit coupling could lower the edge by anything from almost nothing to about 1.2 eV, and no value from this spectrum is corrected for that. If p, d or f levels of Np form a band edge, spin–orbit coupling mixes them, which can brighten a weak or forbidden transition, though not one that parity forbids. r²SCAN+rVV10 misplaces the f levels of Np, so the transitions from or to them are unreliable.", "The remaining notes are on the crystal's structure and ground state.", "The magnetic order is undecided, since the lowest states are too close to rank with confidence.", "The magnetic order is in doubt, since the runs that ranked the orders may have filled the orbitals differently."]}, "run_times": {"this_property": ["HSE06 single point with band energies (18 atoms, 12 k-points, bands at 2 k-points, spin-polarised): 7.3 min on 16 vCPUs (Intel Xeon).", "HSE06 single point with band energies (18 atoms, 12 k-points, bands at 2 k-points, spin-polarised): 4.1 min on 32 vCPUs (Intel Xeon).", "PBEsol+U single point, 3 runs (18 atoms, 2×2×2 k-mesh, spin-polarised): 34 s to 4.3 min each on 4 vCPUs (Intel Xeon), summing to 5.5 min.", "PBEsol+U search for the lowest filling of the orbitals (18 atoms, 2×2×2 k-mesh, spin-polarised, light settings): 5.7 min on 4 vCPUs (Intel Xeon).", "r²SCAN+rVV10 single point with independent-particle optics, 2 runs (18 atoms, 75 k-points, spin-polarised): 82 s (1 k-point for the optics, 54 empty bands) and 5.1 min (131 empty bands, k·p interpolation between the k-points) on 16 vCPUs.", "Together these used 6.6 vCPU-hours."]}}